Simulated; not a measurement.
{"formula": "NdHg", "space_group": "Pm-3m", "property": "plasma frequency and Fermi velocity", "method": {"name": "r²SCAN", "program": "Our DFT code and BoltzTraP2 26.3.1", "known_error": "In our tests on 28 metals, its plasma frequencies missed the measured ones by 13% in the median and were mostly too high, most of all in the magnets Fe and FeSn, at 1.7 and 2.6 times the measured."}, "notes": ["BoltzTraP2 interpolated the bands from 140 irreducible k-points. The sums over the Fermi surface are at 300 K, without spin–orbit coupling. The plasma frequency is Drude's, unscreened. All electrons are taken to have one mean free path λ, which isn't calculated. Correlations that make electrons heavier are left out.", "These are the figures of the magnetic order that is given, and can change much with that order.", "The remaining notes are on the crystal's structure and ground state.", "Nd is calculated as trivalent, with its 4f electrons held in the core, so their moment and levels are left out. Its PAW file is pslibrary's, regenerated with an added f projector that was set by agreement with VASP.", "The ground state's values with spin–orbit coupling are our DFT code's without it, plus the changes that VASP finds in r²SCAN, since our DFT code can't add it with our PAW files that hold 4f electrons in the core."], "caution": "The crystal's structure or ground state is in some doubt; see the notes after the results.", "structure": {"cell": {"a": 3.812}, "sites": [["Nd", "1a", 0, 0, 0], ["Hg", "1b", 0.5, 0.5, 0.5]], "relaxed_in": "r²SCAN", "starting_structure": "a measured one from the Crystallography Open Database"}, "values": {"plasma_frequency_eV": 4.66, "rms_fermi_velocity_1e5_m_per_s": 4.44, "resistivity_times_mean_free_path_1e-16_ohm_m2": 12.6, "spin_polarisation_of_current_percent": -19}, "ground_state": {"method": "r²SCAN", "program": "our DFT code", "energy_above_hull_meV_per_atom": 0, "magnetic_order_without_4f_moments": "ferromagnetic"}, "notes_on_the_results": {"notes": ["The mean plasma frequency is 2.97 eV for the majority spin and 3.59 eV for the minority spin, which add in squares. In these sums the two spins have 0.88 and 0.28 states per eV and atom, with root-mean-square velocities of 3.25 and 6.97 × 10⁵ m/s. With one relaxation time, the current's spin polarisation is 19%, in favour of the minority spin.", "The remaining notes are on the crystal's structure and ground state.", "DFT often gives a metal weak moments, outside its 4f shells, that the real one lacks, so this one's may not be real."]}, "run_times": {"this_property": ["Our DFT code, r²SCAN single point with band energies, 3 runs (2 atoms, 4,000 k-points, spin-polarised): from 10 s (bands at 140 k-points) to 13 s (bands at 320 k-points) on 4 vCPUs (AMD EPYC), summing to 36 s.", "BoltzTraP2, band interpolation and Boltzmann transport, 2 runs (2 atoms, 6 bands): 10 s (140 irreducible k-points) and 11 s (60 irreducible k-points) on 4 vCPUs (AMD EPYC).", "Together these used 3.8 vCPU-minutes."]}}